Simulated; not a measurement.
{"formula": "LiPbP3O9", "space_group": "P-1", "property": "vacancy", "of": {"defect": "Li vacancy", "charge": 0}, "method": {"name": "r²SCAN supercell, relaxed in a fixed cell", "program": "dft", "known_error": "In 25 pure metals the vacancy's energy was 0.3 eV from the measured one on average and up to 1.1 eV off, and five vacancies other than O's in compounds with a gap were 0.2 to 1.1 eV too low; no alloy or metallic compound was checked, and of magnetic compounds only two oxides, whose O vacancies were 0.3 and 0.9 eV too high."}, "notes": ["It is in a supercell of 112 atoms that repeats every 11.6 Å.", "In the compound the chemical potential of Li is at most its element's, and wherever it is lower, the vacancy costs less by as much.", "Only the neutral defect was calculated, though in a crystal with a gap a charged one may cost less.", "The values leave out spin–orbit coupling.", "The remaining notes are on the crystal's structure and ground state.", "The gap in r²SCAN is typically 20 to 30% too narrow, by our tests.", "With spin–orbit coupling a gap in r²SCAN is usually too narrow, so it needn't be nearer the real one than the gap without."], "caution": "Some of these results are doubtful; see the notes after them.", "values": {"formation_energy_with_its_atom_put_in_its_element_eV": 6.02, "the_same_with_no_atom_moved_eV": 6.56, "element_as": "bcc Li (space group Im-3m)", "change_of_net_moment_muB": 1.0}, "structure": {"cell": {"a": 6.793, "b": 7.267, "c": 7.432, "alpha": 83.64, "beta": 79.53, "gamma": 82.07}, "sites": [["Li", "2i", 0.04, 0.1739, 0.1724], ["Pb", "2i", 0.4754, 0.7699, 0.8476], ["P", "2i", 0.0857, 0.6132, 0.2163], ["P", "2i", 0.2664, 0.842, 0.4395], ["P", "2i", 0.3489, 0.2808, 0.7719], ["O", "2i", 0.1262, 0.7464, 0.0491], ["O", "2i", 0.1415, 0.4098, 0.2027], ["O", "2i", 0.1494, 0.3517, 0.6924], ["O", "2i", 0.18, 0.6675, 0.3829], ["O", "2i", 0.2047, 0.8498, 0.6417], ["O", "2i", 0.233, 0.0095, 0.3103], ["O", "2i", 0.3243, 0.1138, 0.908], ["O", "2i", 0.4332, 0.4334, 0.8417], ["O", "2i", 0.4922, 0.2255, 0.5839]], "relaxed_in": "r²SCAN", "starting_structure": "a measured one from the Crystallography Open Database"}, "ground_state": {"method": "r²SCAN", "program": "dft", "energy_above_hull_meV_per_atom": 1, "magnetic_order": "none"}, "notes_on_the_results": {"notes": ["Relaxing moves the nearest atoms: 4 O by 0.07 to 0.24 Å outwards. The only distance that shortens by 0.4 Å or more, to under 3.6 Å, is O–O, from 4.08 to 3.55 Å.", "The crystal's gap in r²SCAN is 5.24 eV, and the vacancy leaves 1.0 empty states in it, about 0.3 eV above the valence band.", "Many real oxides, nitrides and halides trap a hole on one or two anions beside a cation's vacancy, and a functional without exact exchange tends to spread it. So such a vacancy's empty levels may lie much deeper in the gap, and nothing here shows that it is a shallow acceptor.", "One Pb lies 7.7 Å away, about as far as the supercell reaches, yet its bond to one O, which is 6.6 Å from the defect, goes from 2.72 to 2.85 Å. So the distortion may be that of the defect and its copies together, and a lone one's may differ. A learned potential (PET-OMat) gave DFT its first guess, and found no other low minimum by pushing the atoms around this vacancy. From the undistorted crystal, DFT reached the same energy."]}, "run_times": {"this_property": ["The learned potential PET-OMat, relaxations of a supercell with a vacancy (111 atoms, 1 defect position): 3.3 min on 16 vCPUs (AMD EPYC).", "r²SCAN relaxation in a fixed cell, 5 runs (8 k-points): from 48 s (111 atoms, 7 steps) to 3.1 min (111 atoms, spin-polarised, 14 steps) on 16 vCPUs (AMD EPYC), summing to 8.7 min.", "r²SCAN single point, 8 runs: from 7 s (28 atoms, 32 k-points) to 92 s (111 atoms, 18 k-points, spin-polarised) on 16 vCPUs, summing to 6.4 min.", "Together these used 4.9 vCPU-hours.", "Its runs, timed or not, include those on the perfect crystal, but not any shared ones behind its element's energy."]}}